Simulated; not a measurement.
{"formula": "Pd2SbTe2", "space_group": "C2/m", "property": "Bader charges", "method": {"name": "r²SCAN, with Bader's analysis of the density", "program": "our DFT code", "known_error": "In our tests on over 100 crystals, our DFT code's and VASP's mean charges of an element differed by 0.01 e in the median, and by about 0.3 e at most, in perchlorates, where our DFT code's match a calculation with all the electrons."}, "notes": ["A Bader charge is not an oxidation state: in a salt it's usually smaller, and in an alloy it also counts how the atoms share the space.", "Our own script averages the atoms' charges, and gives any maximum of the density on a bond between two like atoms of a non-metal or metalloid to those atoms.", "Electrons between the atoms, as in an electride, count as an atom's unless the density has a maximum there.", "The values leave out spin–orbit coupling."], "caution": "The crystal's structure or ground state is in some doubt; see the notes after the results.", "structure": {"cell": {"a": 7.582, "b": 3.964, "c": 8.239, "beta": 110.7}, "sites": [["Pd", "4i", 0.3751, 0, 0.1725], ["Sb", "2a", 0, 0, 0], ["Te", "4i", 0.2492, 0, 0.6516]], "relaxed_in": "r²SCAN", "starting_structure": "a calculated one from the Alexandria database"}, "values": {"mean_charges_e": {"Pd": -0.26, "Sb": 0.46, "Te": 0.03}, "mean_basin_volumes_Å3": {"Pd": 19.1, "Sb": 21.1, "Te": 28.3}}, "ground_state": {"method": "r²SCAN", "program": "our DFT code", "energy_above_hull_meV_per_atom": 111, "magnetic_order": "none"}, "notes_on_the_results": {"notes": ["The remaining notes are on the crystal's structure and ground state.", "The crystal lies 111 meV per atom above another structure of this formula, one built by analogy with a form of Ni₂SbTe₂, in space group P6_3/mmc."]}, "run_times": {"this_property": ["Our DFT code, r²SCAN single point with Bader charges (5 atoms, 882 k-points): 46 s on 4 vCPUs (Intel Xeon)."]}}